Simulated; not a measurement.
{"formula": "LaMo6Se8", "space_group": "R-3", "property": "orbital make-up of the electronic states", "method": {"name": "r²SCAN, with Löwdin's projections of the states", "program": "our DFT code", "known_error": "In our tests on 61 crystals, our DFT code and VASP agreed within 0.05 eV on a centre and 1 point on a share nine times in ten, but another choice of orbitals often changes a share by 10 to 60% of itself, and typically moves a centre by 0.1 eV, or by 0.3 for an early metal's d and 0.7 for a metal's p."}, "notes": ["Our DFT code projects the states on free atoms' orbitals, made orthogonal by Löwdin's method, and our own script averages over energy, so counts and shares are approximate.", "A shell's centre is the mean energy of the middle 80% of its filled states, over all its element's atoms, and its marks are the means around their 10% and 90% points. Its count includes its share of the bonds, so a formally empty shell has one too.", "Energies are from the Fermi level, and states are counted down to −12 eV, or −17 for La 5d, Mo 4d and Se 4p. A shell may have gaps between its marks, so its centre is a mean and needn't be a level. Weight in a distant band can pull a mark far out, and the centre too.", "Densities of states are of both spins, and are converged to about 5%, except beside narrow peaks and in dips. Those at the Fermi level are averaged over about 0.1 eV, so beside a steep edge they take in its tail.", "The rest of the states lies in shells that aren't named, such as most elements' outer s, or in no orbital, as between the atoms. Most metals' empty p shells aren't projected on, so their neighbours' counts and shares take in part of that weight.", "The d shell of La is wide enough to take in part of the neighbours' states, so its weight in the filled states and at the Fermi level can be too high.", "The f shell of La is empty in the free atom, so its count is mixed in from other states, and its weight in the filled states and at the Fermi level depends much on the projection.", "These states are calculated without spin–orbit coupling, which would split Se 4p."], "caution": "The crystal's structure or ground state is in some doubt; see the notes after the results.", "values": {"filled_shells": {"La 5d": {"electrons_per_atom": 1.7, "centre_eV": null, "lower_mark_eV": null, "upper_mark_eV": -1.0}, "La 4f": {"electrons_per_atom": 0.2, "centre_eV": -2.1, "lower_mark_eV": -4.4, "upper_mark_eV": -0.4}, "Mo 4d": {"electrons_per_atom": 5.2, "centre_eV": -2.46, "lower_mark_eV": -6.0, "upper_mark_eV": -0.6}, "Se 4p": {"electrons_per_atom": 4.4, "centre_eV": -3.51, "lower_mark_eV": -5.4, "upper_mark_eV": -1.4}}, "states_at_the_fermi_level_per_eV_per_atom": 0.51, "mean_states_per_eV_per_atom_in_ranges_from_the_fermi_level": {"−1.5 to 0 eV": 0.73, "−0.3 to 0 eV": 0.47, "0 to 0.3 eV": 0.21, "0 to 1.5 eV": 0.14}, "shares_at_the_fermi_level_percent": {"Mo 4d": 64, "Se 4p": 29, "La 5d": 2, "La 4f": 1, "the rest": 4}, "states_at_the_fermi_level_per_eV_per_atom_of_its_element": {"La 5d": 0.18, "La 4f": 0.089, "Mo 4d": 0.81, "Se 4p": 0.28}}, "structure": {"cell": {"a": 9.575, "c": 12.071}, "sites": [["La", "3a", 0, 0, 0], ["Mo", "18f", 0.0149, 0.1671, 0.4086], ["Se", "6c", 0, 0, 0.2431], ["Se", "18f", 0.0001, 0.6285, 0.7491]], "relaxed_in": "r²SCAN", "starting_structure": "a calculated one from the Materials Project"}, "ground_state": {"method": "r²SCAN", "program": "our DFT code", "energy_above_hull_meV_per_atom": 0, "magnetic_order": "ferromagnetic", "kind_of_order_is_decided_in_this_method": false}, "notes_on_the_results": {"notes": ["Part of La 5d lies far down, among the s bands, which pull its lower mark down to −12.2 eV, and can pull its centre too, which comes out at −4.31 eV, so neither is given as a value.", "Within 1.5 eV of the Fermi level the density of states, per eV and atom and averaged over about 0.1 eV, is highest (1.22) at −0.80 eV. Unaveraged, it is under 0.002, as in a gap or a very light band, from about +0.22 to +1.12 eV.", "The remaining notes are on the crystal's structure and ground state.", "The magnetic order is undecided, since the lowest states are too close to rank with confidence. DFT often gives a metal weak moments that the real one lacks, so this one's may not be real.", "The ground state's Fermi level lies about 0.2 eV below a gap of about 0.9 eV, with 1 hole between them for every 15 atoms."]}, "run_times": {"this_property": ["Our DFT code, r²SCAN single point with density of states, 2 runs (15 atoms, 10×10×10 k-mesh for the density of states, spin-polarised): 2.8 min (8×8×8 k-mesh) and 3.2 min (5×5×5 k-mesh) on 16 vCPUs."]}}